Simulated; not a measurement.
{"formula": "Y2Si2O7", "space_group": "P2_1/m", "property": "Seebeck coefficient against doping and temperature", "of": {"carriers": "holes"}, "method": {"name": "Boltzmann equation at a constant relaxation time, on r²SCAN's bands with spin–orbit coupling", "program": "The DFT code and BoltzTraP2 26.3.1", "known_error": "In our only tests with gaps over 1 eV in r²SCAN, on three oxides and TiCoSb, whose gaps reach 2.2 eV, it fell short of all 14 measured coefficients, typically by a third. Our checks add no k-points between the lines that a note describes, so a value can occasionally be off by several times what they show, above all where many bands cross near an edge, as in a supercell."}, "notes": ["Each mass is that of one parabolic band with as many holes and the same conductivity or Seebeck coefficient.", "The values without an axis are for grains of all orientations side by side. In so low a symmetry the axes are the conductivity's principal ones, which are found anew at each doping and temperature.", "While one sign of carrier conducts, the coefficient depends on how the relaxation time changes with energy, and not on its length. The second set of values has scattering in proportion to the density of states, which in doped crystals missed measurements by more, nearly always falling short, and sometimes had the wrong sign.", "Doping only moves the Fermi level in the static crystal's bands, which is crude at 10²¹ per cm³. Phonon drag and polarons are left out, and whether the crystal can be so doped or so heated isn't calculated.", "The remaining notes are on the crystal's structure and ground state.", "A real form can lie above another if it is made at high pressure or temperature. DFT can also misrank two forms, as r²SCAN puts rutile above anatase, and hcp Co above bcc.", "The gap in r²SCAN is typically 20 to 30% too narrow, by our tests."], "caution": "Some of these results are doubtful; see the notes after them.", "structure": {"cell": {"a": 5.039, "b": 8.074, "c": 7.342, "beta": 108.82}, "sites": [["Y", "4f", 0.2296, 0.0079, 0.2521], ["Si", "2e", 0.1532, 0.25, 0.5732], ["Si", "2e", 0.7131, 0.25, 0.1326], ["O", "2e", 0.4279, 0.25, 0.1856], ["O", "2e", 0.9288, 0.25, 0.6872], ["O", "2e", 0.9897, 0.25, 0.3354], ["O", "4f", 0.2173, 0.5847, 0.9663], ["O", "4f", 0.3305, 0.0805, 0.5934]], "relaxed_in": "r²SCAN", "starting_structure": "a calculated one from the Materials Project"}, "values": {"net_doping_per_cm3": [1e+18, 1e+19, 1e+20, 1e+21], "seebeck_coefficient_microvolt_per_K": {"300 K": [724, 526, 328, 140], "600 K": [791, 592, 394, 198], "900 K": [829, 631, 432, 235]}, "seebeck_coefficient_with_scattering_by_density_of_states_microvolt_per_K": {"300 K": [684, 486, 290, 114], "600 K": [760, 561, 363, 169], "900 K": [799, 600, 402, 205]}, "seebeck_coefficient_by_axis_microvolt_per_K": {"best conducting": {"300 K": [730, 531, 334, 144], "600 K": [790, 592, 394, 196], "900 K": [821, 623, 424, 226]}, "second": {"300 K": [704, 506, 310, 134], "600 K": [792, 594, 396, 205], "900 K": [839, 641, 443, 248]}, "third": {"300 K": [727, 529, 330, 123], "600 K": [788, 590, 392, 198], "900 K": [862, 664, 466, 277]}}, "conductivity_over_relaxation_time_1e18_per_ohm_m_s": {"300 K": [0.005, 0.05, 0.5, 4.5], "600 K": [0.0039, 0.039, 0.39, 3.6], "900 K": [0.0031, 0.031, 0.31, 2.9]}, "conductivity_over_relaxation_time_by_axis_1e18_per_ohm_m_s": {"best conducting": {"300 K": [0.01, 0.1, 1.0, 9.6], "600 K": [0.0082, 0.082, 0.82, 7.7], "900 K": [0.0064, 0.064, 0.64, 6.0]}, "second": {"300 K": [0.0033, 0.033, 0.32, 2.8], "600 K": [0.0024, 0.024, 0.24, 2.2], "900 K": [0.0019, 0.019, 0.19, 1.8]}, "third": {"300 K": [0.0014, 0.014, 0.14, 1.2], "600 K": [0.0011, 0.011, 0.11, 0.94], "900 K": [0.00091, 0.0091, 0.09, 0.85]}}, "fermi_level_below_the_valence_band_top_eV": {"300 K": [-0.16, -0.1, -0.04, 0.04], "600 K": [-0.37, -0.25, -0.13, 0.0], "900 K": [-0.6, -0.42, -0.24, -0.06]}, "conductivity_mass_in_electron_masses": {"300 K": [5.6, 5.6, 5.7, 6.2], "600 K": [7.2, 7.2, 7.3, 7.8], "900 K": [9.1, 9.1, 9.2, 9.7]}, "seebeck_mass_in_electron_masses": {"300 K": [6.0, 6.0, 5.9, 5.5], "600 K": [5.0, 5.0, 5.0, 4.7], "900 K": [4.5, 4.5, 4.5, 4.3]}, "highest_power_factor_over_relaxation_time_1e10_W_per_m_K2_s": {"300 K": 9.2, "600 K": 14, "900 K": 16}, "doping_at_that_power_factor_per_cm3": {"300 K": 7e+20, "600 K": 1e+21, "900 K": 1e+21}, "seebeck_coefficient_at_that_power_factor_microvolt_per_K": {"300 K": 170, "600 K": 198, "900 K": 235}, "gap_of_these_bands_eV": 6.0}, "ground_state": {"method": "r²SCAN", "program": "dft", "energy_above_hull_meV_per_atom": 6, "magnetic_order": "none"}, "notes_on_the_results": {"notes": ["The holes are so heavy that they may hop rather than move in bands, which the calculation assumes.", "The bands have a gap of 6.00 eV, against a gap of 6.00 eV without spin–orbit coupling.", "Within 0.3 eV of their top, the valence bands have maxima at the zone-boundary point k = (0.5, 0, 0) (one valley), at Γ (one valley, 0.13 eV lower), at the zone-boundary point k = (0.5, 0, 0) (one valley, 0.20 eV lower) and at the zone-boundary point k = (0.5, 0, −0.5) (one valley, 0.23 eV lower). Here k is in the reciprocal axes of the conventional cell. Valleys with a barrier of under 15 meV between them count as one. Where two bands cross, the interpolation can make the crossing look like a valley.", "The sums count the calculated bands' states within 1.2 eV of the band edges, with BoltzTraP2's limit on the Fermi function's argument (fd._FD_XMAX) set to 60. For the second set, our script finds the mean squared velocity at each energy in bins of 0.005 meV, on up to eight randomly shifted k-meshes.", "BoltzTraP2 interpolated the bands from 618 k-points that symmetry leaves distinct, and misses further points near the edges by about 1 meV. The crystal's lattice planes lie up to 8.1 Å apart, so each k-point near a band edge was put on a line of 12 across the zone, at right angles to those planes. As a check, the sums were repeated with lines of half as many, and with a Fourier series that is smoother from one line to the next, each time with other random shifts. That changes the given tables of Seebeck coefficients and conductivities by 3% or less, with a coefficient's size taken as at least 86 μV/K and at most 500.", "The highest power factor is sought among the dopings of 10¹⁷ to 10²¹ per cm³ that give the coefficient the carriers' own sign, and leave the Fermi level within 0.5 eV of the gap. At 600 and 900 K it is still rising at one of those limits.", "The remaining notes are on the crystal's structure and ground state.", "The crystal lies 6 meV per atom above another structure of this formula, a measured one (COD 2013549) in space group C2/m."]}, "run_times": {"this_property": ["r²SCAN+SOC single point with band energies, 5 runs (22 atoms, 36 k-points): from 21 s (bands at 52 k-points) to 4.5 min (bands at 227 k-points) on 16 vCPUs, summing to 9.1 min.", "BoltzTraP2, band interpolation and Boltzmann transport, 3 runs (22 atoms, 21 bands): from 41 s (618 irreducible k-points) to 50 s (392 irreducible k-points) on 4 vCPUs (Intel Xeon), summing to 2.3 min.", "BoltzTraP2, band interpolation and search for valleys (22 atoms, 21 bands, 170 irreducible k-points): 3 s on 4 vCPUs (Intel Xeon).", "Together these used 2.6 vCPU-hours."]}}